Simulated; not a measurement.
{"formula": "Ca4Ta2O9", "space_group": "P2_1/c", "property": "point defect", "of": {"defect": "O vacancy", "site": ["O", "4e", 0.1979, 0.7039, 0.6293]}, "method": {"name": "DD-RSH-CAM supercell at one k-point, with the atoms held where r²SCAN left them after a search in PBEsol, and corrected for its size", "program": "VASP 6.6.1, with our DFT code for the band gap and the permittivities, and pydefect 0.10.1 for the correction", "known_error": "Seven anion vacancies' levels were 0.2 eV from measured ones on average."}, "notes": ["The remaining notes are on the crystal's structure and ground state.", "In a wide-gap oxide of Ti, V, Nb, Ta, Mo or W, the gap in r²SCAN is typically 0 to 15% below the measured edge of absorption, by our tests."], "caution": "Some of these results are doubtful; see the notes after them.", "structure": {"cell": {"a": 9.807, "b": 5.519, "c": 17.046, "beta": 124.04}, "sites": [["Ca", "2a", 0, 0, 0], ["Ca", "2d", 0.5, 0, 0.5], ["Ca", "4e", 0.0463, 0.0196, 0.395], ["Ca", "4e", 0.2855, 0.5033, 0.7709], ["Ca", "4e", 0.3773, 0.0183, 0.0715], ["Ta", "4e", 0.174, 0.5079, 0.3358], ["Ta", "4e", 0.3322, 0.5105, 0.1641], ["O", "4e", 0.0458, 0.699, 0.7498], ["O", "4e", 0.1226, 0.6154, 0.4238], ["O", "4e", 0.172, 0.1702, 0.5533], ["O", "4e", 0.1979, 0.7039, 0.6293], ["O", "4e", 0.2236, 0.0923, 0.735], ["O", "4e", 0.2638, 0.2103, 0.4038], ["O", "4e", 0.378, 0.6783, 0.3987], ["O", "4e", 0.4434, 0.6183, 0.1069], ["O", "4e", 0.48, 0.2089, 0.2176]], "relaxed_in": "r²SCAN", "starting_structure": "a calculated one from the Materials Project"}, "values": {"host_band_gap_eV": 7.04, "stable_charges": [2, 1, 0, -1], "transition_levels": [{"charges": "+2/+1", "above_valence_band_eV": 4.82, "below_conduction_band_eV": 2.22}, {"charges": "+1/0", "above_valence_band_eV": 5.48, "below_conduction_band_eV": 1.57}, {"charges": "0/-1", "above_valence_band_eV": 6.2, "below_conduction_band_eV": 0.85}]}, "ground_state": {"method": "r²SCAN", "program": "our DFT code", "energy_above_hull_meV_per_atom": 0, "magnetic_order": "none"}, "notes_on_the_results": {"notes": ["Charges from +2 to −2 were calculated, in a supercell of 120 atoms whose images lie 11.0 Å apart. There, at one mean-value k-point, away from Γ, VASP relaxed twelve defect structures with PBEsol, and then, with r²SCAN, the best at each charge that the defect held. A relaxation stops, often at its first step in the second functional, once it is predicted to gain under 4 meV more in the first or 8 meV in the second, and that gain is counted. One that runs out of steps may have up to 50 meV left. The size correction (after Kumagai and Oba) uses a static permittivity of 19 to 36 by axis. Of three sites it is on the one that is lowest at a charge of +2, by 0.07 and 0.11 eV in PBEsol. Its other charges were started only there, and on another site its levels may differ. Of the nine sites that O has, only three were calculated.", "VASP then ran DD-RSH-CAM on five of the defect's structures and on the perfect cell, with the atoms held. Those are the states that were stable in r²SCAN or might become so, and the hybrid hasn't tested any other charge. The valence-band top is the perfect cell's highest level, moved by r²SCAN's step from its k-point to the true top, and the gap of 7.0 eV is DD-RSH-CAM's by our DFT code. These values leave out spin–orbit coupling, which narrows the ground state's gap by 0.05 eV. DD-RSH-CAM's share of exact exchange falls from 100% at short range to 25% at long range, which is the inverse of the crystal's electronic permittivity, and is half way between at 0.3 Å. Where a band edge is made of d levels whose shell isn't full, DD-RSH-CAM's gap can be far too wide: by 1 to 3 eV in the monoxides from MnO to NiO (Liu et al., 2020, J. Phys.: Condens. Matter 32, 015502). In our tests it is 0.7 eV too wide in TiO₂, whose shell is empty, and in LiCoO₂, whose cobalt has no moment, it is 6.5 eV where HSE06 gives 4.2.", "As the Fermi level rises through the gap, the defect's charge goes from +2 to +1, then 0, then −1. (+2/+1) lies 4.82 eV above the valence-band top and 2.22 eV below the conduction-band bottom. (+1/0) lies 5.48 eV above the valence-band top and 1.57 eV below the conduction-band bottom. (0/−1) lies 6.20 eV above the valence-band top and 0.85 eV below the conduction-band bottom.", "Counting from the valence-band top, the study from r²SCAN's energies, in HSE06's gap of 5.6 eV, has (+2/+1) at 3.76 eV; (+1/0) at 4.49 eV; (0/−1) at 5.22 eV. That puts (+2/+1) 1.81 eV, (+1/0) 1.09 eV and (0/−1) 0.36 eV below HSE06's conduction-band bottom.", "At a charge of +2, its nearest Ta (at first 1.92 Å away) moves about 0.25 Å outwards, and its 2 nearest Ca (at first 2.26 to 2.34 Å away) move about 0.15 Å outwards. At a charge of +1, with one unpaired electron and 43% of the atoms' spin on one Ta, its nearest Ta (at first 1.92 Å away) moves about 0.1 Å outwards, and its 2 nearest Ca (at first 2.26 to 2.34 Å away) move by under 0.05 Å on average. At a charge of 0, its nearest Ta (at first 1.92 Å away) moves by under 0.05 Å on average, and its 2 nearest Ca (at first 2.26 to 2.34 Å away) move about 0.05 Å inwards. At a charge of −1, with one unpaired electron and 78% of the atoms' spin on one Ta, its nearest Ta (at first 1.92 Å away) moves about 0.1 Å inwards, and its 2 nearest Ca (at first 2.26 to 2.34 Å away) move about 0.05 Å inwards.", "At a charge of +1, DD-RSH-CAM leaves a force of 1.1 eV/Å, net of any in the perfect cell, on an atom, so that state might gain up to some tenths of an eV by relaxing.", "In the study in r²SCAN, the last electron at a charge of −1 is bound hardly more deeply, if at all, than one that traps itself in the perfect crystal, which gains 0.35 eV with its self-interaction avoided. So it may belong or pass to the host, and that charge may not be stable."]}, "run_times": {"this_property": ["Our DFT code, r²SCAN DFPT permittivity and Born charges with their ground state (60 atoms, 16 k-points, further k-points of its own for the field's response): 60 s on 16 vCPUs (AMD EPYC).", "Our DFT code, RPA@r²SCAN dielectric matrix at one q-point with its ground state (60 atoms, 2 k-points, 3,189 empty bands, 100 eV screening cutoff): 7.4 min on 16 vCPUs (AMD EPYC).", "Our DFT code, DD-RSH-CAM single point (60 atoms, 8 k-points): 5.0 min on 32 vCPUs (AMD EPYC).", "Our DFT code, DD-RSH-CAM's screened stand-in single point with band energies (60 atoms, 8 k-points, bands at 3 k-points): 7.3 min on 32 vCPUs (AMD EPYC).", "Our DFT code, r²SCAN single point (60 atoms, 16 k-points): 13 s on 16 vCPUs (AMD EPYC).", "Our DFT code, HSE06 single point with band energies (60 atoms, 8 k-points, bands at 3 k-points): 5.3 min on 32 vCPUs (AMD EPYC).", "Our DFT code, r²SCAN single point with band energies (60 atoms, 30 k-points, bands at 4 k-points): 22 s on 16 vCPUs (AMD EPYC).", "Our DFT code, r²SCAN DFPT Γ-point phonons, permittivity and Born charges with their ground state (60 atoms, 16 k-points, further k-points of its own for the field's response): 6.3 min on 16 vCPUs (AMD EPYC).", "pydefect, finite-size charge corrections, 18 runs: 2 to 4 s each on 4 vCPUs (AMD EPYC), summing to 50 s.", "Its runs, timed or not, include those on the perfect crystal, and the semilocal search for the defect's structures."]}}